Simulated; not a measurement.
{"subject": "A step of wet etching: the Si–Si bond of SiH(SiH₃)(OH)–SiH₃, attacked in water by H₂O₂ with HF, as an oxidant, with 3 further water molecules", "context": "The cluster is a free molecule that stands for one site of silicon, with no lattice to hold it. The etchant is met in mixtures of HF and H₂O₂. Clusters and etchants are crossed systematically, so this needn't be a workable etch, and one step's rate isn't a film's etch rate.", "cluster_smiles": "O[SiH:1]([SiH3])[SiH3:2]", "etchant_smiles": "[OH:3][OH:4].F", "numbered_atoms": "1 is the centre, 2 leaves it, and 3 or an atom like it attacks, and parts from 4. Protons on N, O, S and halogens are free to move, so the names are of the starting forms.", "total_charge": 0, "method": {"search": "A learned potential (OrbMol-v2), with a correction for the solvent that we fitted to DFT, searched at random for the complexes, intermediates and saddles, with protons passing directly or by way of the other molecules. It kept only paths on which the named etchant breaks the named bond, though a water may bind the centre too, and which leave the cluster's other bonds whole. So an attack by another of the molecules, on another bond or on a capping group may be faster. Most of that search ran on a quicker network that we taught to copy the potential, which then refined the lowest. All structures are closed shells, so no path by way of radicals, or of the solid's own electrons and holes, was searched.", "structures_and_vibrations": "B3LYP-D4 in PySCF, in a C-PCM continuum of water with SMD's radii (but at least 2 Å for metals), then converged the lowest candidates, followed each saddle downhill to both its ends by relaxations in short steps, and gave the vibrations, by differences of its forces. Its basis is def2-SVP on H to F, and def2-TZVP on heavier atoms without the main groups' f functions, with diffuse functions on N, chalcogens and halogens. Every structure, vibration and energy here is from DFT or beyond. ", "energies": "Final energies are single points by PySCF, in the def2-TZVPD basis with density fitting, in SMD's continuum of water at 25 °C, with SMD18's radii for Br and I and at least 2 Å for each metal. Elements past Kr have def2's scalar-relativistic core potentials, and there is no other relativity, no spin–orbit coupling and no counterpoise correction. The second continuum is C-PCM, with 1.2 times the van der Waals radii (1.32 Å for H, and at least 2.4 Å for metals) and no surface tensions. The values in a vacuum are on the same structures. There most ions with two or more negative charges don't bind their last electrons, which only the basis holds in. CCSD(T) is a composite estimate of its basis limit in a vacuum, with ωB97M-V's solvation energy added: Hartree–Fock in quadruple zeta, MP2's correlation extrapolated from triple and quadruple zeta (both by PySCF), and Psi4's DLPNO-CCSD(T) less its local MP2 in triple zeta, with its normal cut-offs, but for a tight one on pairs and looser ones on triples. The bases are jun-cc-pV(n+d)Z for H, B to F and Al to Cl, cc-pwCVnZ for the d block, and aug-cc-pwCVnZ less its highest diffuse shell for the heavier p block, with core potentials from Cu on. The d block's outer cores and the heavier p block's d shells are correlated, and other cores are frozen. On 14 small reactions of ours, the local approximation was 0.014 eV (0.6% of their mean size) from canonical CCSD(T) on average, and at most 0.04 eV (3%), and bound every complex a little too weakly.", "charges_and_bond_orders": "Charges, Wiberg's bond orders (both in intrinsic atomic orbitals) and frontier levels are ωB97M-V's in SMD. Atoms are numbered by their lines in that point's own structure, and angles are in degrees.", "free_energies": "A free energy adds to each method's energy the zero-point and thermal terms of a rigid rotor and harmonic oscillator, with Grimme's free-rotor entropy for soft modes, at 1 mol/L. Each state is the lowest arrangement that was found for it, with no symmetry number or entropy of conformers, so values are for one bond. Changes of conformer and of hydrogen bonds, the moves of protons away from an intermediate's centre or within the reactants' and products' complexes, and a metal's uptake of water are all taken to be fast.", "barriers_and_rates": "The barrier is the largest rise in free energy along the path, from the separate reactants, their complex, or any intermediate that is reached before that rise's top. B3LYP-D4, with estimated thermal terms, judges which minima off the path are so reached. But where such a minimum seemed deep enough to raise the barrier, and its way in lay within about 30 kJ/mol of that top, ωB97M-V at 25 °C settles it for all methods. Every method's barrier is along the path that is lowest by ωB97M-V, which needn't be its own lowest. Rates are Eyring's, with no tunnelling or recrossing. The continuum is that of pure water at 25 °C at every temperature, which is a rough stand-in for a hot or concentrated bath, and its own entropy is counted in the energy. Bringing molecules together costs a gas's entropy here, so a barrier from the separate reactants probably grows too fast with temperature, by roughly 15 kJ/mol in 100 K, and these rates give no reliable activation energy."}, "known_errors": "These calculations missed their check against measurements, in every method. On 31 measured rates of molecules in water, ωB97M-V's barriers are 13 kJ/mol (17%) off on average, which is over a hundredfold in rate. It orders 49 of 53 clearly different pairs of molecules' rates rightly, but its differences are about as far off as the measured ones are large. Against 19 etch rates of Si, Ge and their compounds, each taken as one site's barrier, it's 27 kJ/mol (30%) off, and orders only 16 of 21 clear pairs rightly, so it doesn't predict selectivities. Its 22 activation energies are 30 kJ/mol (51%) too low on average. No molecule tested an oxidation, fluoride's attack on Si, or any bond of Si or Ge but Si–O, and nothing tested HfO₂, ZrO₂, a low-k film or any III–V compound but AlN. For Si–Si and Si–H bonds, ωB97M-V's barriers are 4 kJ/mol (5%) off on average against five etch rates of silicon, in baths with no oxidant. In our oxidations by peroxides, ωB97M-V is on average 14 kJ/mol (about 12% of the barrier) above CCSD(T) at 100 highest saddles whose O–O is over 1.7 Å, by up to 49, but on average level with it at 292 shorter ones. So a barrier with a long O–O is probably too high, and its choice between two mechanisms with unlike O–O lengths is unreliable. The products' complex is the lowest oxidised form that was found, which may lie further steps beyond the last saddle. In our own tests, three new searches in place of the one, with an earlier and less thorough way of following them up, moved 102 barriers by 4 kJ/mol (6%) on average, 13 of them by over 10, and by at most 26. Converging and vibrating the structures again in a triple-zeta basis on every atom moved 21 smaller cases' barriers by 1.2 kJ/mol (1.4%) on average, and by at most 4. The forces leave out the grid's response. Adding it, on a finer grid, moved 34 structures' free energies by 0.3 kJ/mol on average (0.4% of a typical barrier), and by at most 3.", "separate_reactants": {"about": "The zero of every level is the cluster alone at 1 mol/L, and the etchant together with its waters at 1 mol/L, each in the continuum. That leaves out the coming together of HF and H₂O₂ from a dilute bath, whose free energy is +10 kJ/mol by ωB97M-V at 1 mol/L, from three waters round each.", "cluster": {"centre": "Si2", "centre's_charge": 0.7, "centre's_neighbours": [{"atoms": "Si2–Si4", "group": "SiH₃, which leaves", "length_ang": 2.355, "bond_order": 0.96, "charge": 0.35}, {"atoms": "Si2–O1", "group": "OH", "length_ang": 1.676, "bond_order": 0.74, "charge": -0.91, "hydrogen_bonds_accepted": 0, "angle_from_the_leaving_atom": 112}, {"atoms": "Si2–Si3", "group": "SiH₃", "length_ang": 2.355, "bond_order": 0.96, "charge": 0.35, "angle_from_the_leaving_atom": 110}, {"atoms": "Si2–H6", "group": "H", "length_ang": 1.486, "bond_order": 0.93, "charge": -0.14, "angle_from_the_leaving_atom": 109}], "highest_filled_eV": -9.28, "lowest_empty_eV": 0.769}, "etchant_with_its_waters": {"molecules": "H₂O₂ + HF + 3 H₂O", "highest_filled_eV": -10.851}}, "mechanism": "oxidation in one step", "lowest_path_found": [{"point": "the reactants' complex", "molecules": "Si₃H₈O + H₂O₂ + HF + 3 H₂O", "free_energy_at_25_C_kJ_per_mol": {"ωB97M-V": 18.2, "PBE0-D3(BJ)": 13.4, "r²SCAN-D4": 11.9, "LC-ωPBE-D3(BJ)": 16.6, "CCSD(T)": 21.6, "ωB97M-V in C-PCM": 19.8}, "energy_without_thermal_terms_by_ωB97M-V_kJ_per_mol": -31.5, "centre": "Si2", "centre's_charge": 0.68, "centre's_neighbours": [{"atoms": "Si2–Si4", "group": "SiH₃, which leaves", "length_ang": 2.354, "bond_order": 0.96, "charge": 0.34}, {"atoms": "Si2–O1", "group": "OH", "length_ang": 1.673, "bond_order": 0.74, "charge": -0.88, "hydrogen_bonds_accepted": 1, "angle_from_the_leaving_atom": 112}, {"atoms": "Si2–Si3", "group": "SiH₃", "length_ang": 2.348, "bond_order": 0.98, "charge": 0.38, "angle_from_the_leaving_atom": 111}, {"atoms": "Si2–H12", "group": "H", "length_ang": 1.492, "bond_order": 0.91, "charge": -0.15, "angle_from_the_leaving_atom": 108}]}, {"point": "saddle 1", "what": "Between the two ends of its descents, Si2–O5 forms, Si4–O5 forms, Si2–Si4 breaks, O5–O6 breaks, H11 moves from O1 to O6, H19 moves from O5 to F7 and H25 moves from O9 to O1.", "unstable_mode_per_cm": "304i", "that_mode_mostly_changes": ["O5–O6", "Si4–O5"], "free_energy_at_25_C_kJ_per_mol": {"ωB97M-V": 98.0, "PBE0-D3(BJ)": 86.9, "r²SCAN-D4": 59.9, "LC-ωPBE-D3(BJ)": 114.6, "CCSD(T)": 98.4, "ωB97M-V in C-PCM": 101.7}, "energy_without_thermal_terms_by_ωB97M-V_kJ_per_mol": 43.0, "centre": "Si2", "centre's_charge": 0.84, "centre's_neighbours": [{"atoms": "Si2–Si4", "group": "SiH₃, which leaves", "length_ang": 2.474, "bond_order": 0.72, "charge": 0.26}, {"atoms": "Si2–O1", "group": "OH", "length_ang": 1.761, "bond_order": 0.56, "charge": -0.86, "hydrogen_bonds_accepted": 1, "angle_from_the_leaving_atom": 161}, {"atoms": "Si2–Si3", "group": "SiH₃", "length_ang": 2.35, "bond_order": 0.94, "charge": 0.33, "angle_from_the_leaving_atom": 95}, {"atoms": "Si2–O5", "group": "O(O)", "length_ang": 1.779, "bond_order": 0.55, "charge": -0.52, "hydrogen_bonds_accepted": 1, "angle_from_the_leaving_atom": 76}, {"atoms": "Si2–H12", "group": "H", "length_ang": 1.506, "bond_order": 0.83, "charge": -0.21, "angle_from_the_leaving_atom": 89}], "other_changing_bonds": [{"atoms": "O1–H25", "length_ang": 1.52, "bond_order": 0.2}, {"atoms": "Si4–O5", "length_ang": 2.662, "bond_order": 0.11}, {"atoms": "O5–O6", "length_ang": 1.574, "bond_order": 0.85}, {"atoms": "O5–H19", "length_ang": 1.478, "bond_order": 0.21}, {"atoms": "F7–H19", "length_ang": 0.994, "bond_order": 0.6}, {"atoms": "O9–H25", "length_ang": 1.038, "bond_order": 0.63}]}, {"point": "the products' complex", "molecules": "Si₃H₈O₂ + HF + 4 H₂O", "free_energy_at_25_C_kJ_per_mol": {"ωB97M-V": -513.1, "PBE0-D3(BJ)": -492.5, "r²SCAN-D4": -505.7, "LC-ωPBE-D3(BJ)": -505.3, "CCSD(T)": -518.0, "ωB97M-V in C-PCM": -516.7}, "energy_without_thermal_terms_by_ωB97M-V_kJ_per_mol": -569.8, "centre": "Si2", "centre's_charge": 1.2, "centre's_neighbours": [{"atoms": "Si2–Si4", "group": "SiH₃(O), which leaves", "length_ang": 3.109, "bond_order": 0, "charge": 1.02}, {"atoms": "Si2–O1", "group": "OH", "length_ang": 1.648, "bond_order": 0.78, "charge": -0.9, "hydrogen_bonds_accepted": 1}, {"atoms": "Si2–Si3", "group": "SiH₃", "length_ang": 2.347, "bond_order": 0.94, "charge": 0.34}, {"atoms": "Si2–O5", "group": "O(Si)", "length_ang": 1.664, "bond_order": 0.69, "charge": -1.0, "hydrogen_bonds_accepted": 1}, {"atoms": "Si2–H12", "group": "H", "length_ang": 1.482, "bond_order": 0.88, "charge": -0.18}]}], "barrier": {"at_25_C_kJ_per_mol": {"ωB97M-V": 98.0, "PBE0-D3(BJ)": 86.9, "r²SCAN-D4": 59.9, "LC-ωPBE-D3(BJ)": 114.6, "CCSD(T)": 98.4, "ωB97M-V in C-PCM": 101.7}, "range_over_the_methods_kJ_per_mol": 54.7, "that_range_as_percent_of_ωB97M-V's_barrier": 56, "by_ωB97M-V_it_runs": "from the separate reactants to saddle 1", "its_parts_by_ωB97M-V_kJ_per_mol": {"energy_in_a_vacuum": 22.8, "the_continuum": 20.3, "zero_point_energy": 1.4, "thermal_enthalpy": -0.7, "minus_T_times_entropy": 54.3}, "the_same_rise_by_the_structures'_B3LYP-D4_kJ_per_mol": 91.4}, "rates": [{"celsius": 25, "barrier_by_ωB97M-V_kJ_per_mol": 98.0, "log10_of_the_rate_per_second_with_1_mol_per_L_of_etchant_with_its_parts_together": {"ωB97M-V": -4.4, "PBE0-D3(BJ)": -2.4, "r²SCAN-D4": 2.3, "LC-ωPBE-D3(BJ)": -7.3, "CCSD(T)": -4.4, "ωB97M-V in C-PCM": -5.0}}, {"celsius": 80, "barrier_by_ωB97M-V_kJ_per_mol": 108.5, "log10_of_the_rate_per_second_with_1_mol_per_L_of_etchant_with_its_parts_together": {"ωB97M-V": -3.2, "PBE0-D3(BJ)": -1.5, "r²SCAN-D4": 2.5, "LC-ωPBE-D3(BJ)": -5.6, "CCSD(T)": -3.2, "ωB97M-V in C-PCM": -3.7}}], "another_path": {"mechanism": "oxidation in several steps", "points": ["the reactants' complex", {"point": "saddle 2", "what": "Between the two ends of its descents, Si2–O5 forms and H19 moves from O5 to F7.", "unstable_mode_per_cm": "170i", "that_mode_mostly_changes": ["O5–H19", "F7–H19", "Si2–O5"], "free_energy_at_25_C_kJ_per_mol": {"ωB97M-V": 71.8, "PBE0-D3(BJ)": 67.7, "r²SCAN-D4": 57.8, "LC-ωPBE-D3(BJ)": 72.7, "CCSD(T)": 84.2, "ωB97M-V in C-PCM": 76.3}, "energy_without_thermal_terms_by_ωB97M-V_kJ_per_mol": 15.8, "note": "By ωB97M-V, with the thermal terms, it lies under a neighbouring minimum, and so is no barrier from that side.", "centre": "Si2", "centre's_charge": 0.72, "centre's_neighbours": [{"atoms": "Si2–Si4", "group": "SiH₃, which leaves", "length_ang": 2.357, "bond_order": 0.94, "charge": 0.34}, {"atoms": "Si2–O1", "group": "OH", "length_ang": 1.72, "bond_order": 0.65, "charge": -0.84, "hydrogen_bonds_accepted": 1, "angle_from_the_leaving_atom": 122}, {"atoms": "Si2–Si3", "group": "SiH₃", "length_ang": 2.348, "bond_order": 0.95, "charge": 0.35, "angle_from_the_leaving_atom": 118}, {"atoms": "Si2–O5", "group": "OH(O)", "length_ang": 2.064, "bond_order": 0.28, "charge": -0.46, "hydrogen_bonds_accepted": 0, "angle_from_the_leaving_atom": 85}, {"atoms": "Si2–H12", "group": "H", "length_ang": 1.536, "bond_order": 0.8, "charge": -0.25, "angle_from_the_leaving_atom": 94}], "other_changing_bonds": [{"atoms": "O5–H19", "length_ang": 1.22, "bond_order": 0.41}, {"atoms": "F7–H19", "length_ang": 1.131, "bond_order": 0.42}]}, {"point": "intermediate 1", "what": "an adduct", "molecules": "Si₃H₉O₃⁻ + HF + H₃O⁺ + 2 H₂O", "free_energy_at_25_C_kJ_per_mol": {"ωB97M-V": 71.9, "PBE0-D3(BJ)": 68.6, "r²SCAN-D4": 58.1, "LC-ωPBE-D3(BJ)": 75.2, "CCSD(T)": 81.8, "ωB97M-V in C-PCM": 74.6}, "energy_without_thermal_terms_by_ωB97M-V_kJ_per_mol": 14.0, "centre": "Si2", "centre's_charge": 0.75, "centre's_neighbours": [{"atoms": "Si2–Si4", "group": "SiH₃, which leaves", "length_ang": 2.359, "bond_order": 0.92, "charge": 0.33}, {"atoms": "Si2–O1", "group": "OH", "length_ang": 1.727, "bond_order": 0.64, "charge": -0.83, "hydrogen_bonds_accepted": 1, "angle_from_the_leaving_atom": 123}, {"atoms": "Si2–Si3", "group": "SiH₃", "length_ang": 2.351, "bond_order": 0.94, "charge": 0.33, "angle_from_the_leaving_atom": 117}, {"atoms": "Si2–O5", "group": "O(O)", "length_ang": 1.947, "bond_order": 0.35, "charge": -0.48, "hydrogen_bonds_accepted": 1, "angle_from_the_leaving_atom": 87}, {"atoms": "Si2–H12", "group": "H", "length_ang": 1.549, "bond_order": 0.77, "charge": -0.27, "angle_from_the_leaving_atom": 90}]}, {"point": "saddle 3", "what": "Between the two ends of its descents, Si4–O5 forms, Si2–Si4 breaks, O5–O6 breaks, H21 moves from F7 to O10, H22 moves from O8 to F7 and H27 moves from O10 to O6.", "unstable_mode_per_cm": "516i", "that_mode_mostly_changes": ["O5–O6", "Si4–O5"], "free_energy_at_25_C_kJ_per_mol": {"ωB97M-V": 109.7, "PBE0-D3(BJ)": 91.9, "r²SCAN-D4": 55.9, "LC-ωPBE-D3(BJ)": 128.8, "CCSD(T)": 107.6, "ωB97M-V in C-PCM": 113.6}, "energy_without_thermal_terms_by_ωB97M-V_kJ_per_mol": 57.5, "centre": "Si2", "centre's_charge": 0.88, "centre's_neighbours": [{"atoms": "Si2–Si4", "group": "SiH₃, which leaves", "length_ang": 2.441, "bond_order": 0.71, "charge": 0.35}, {"atoms": "Si2–O1", "group": "OH", "length_ang": 1.728, "bond_order": 0.62, "charge": -0.84, "hydrogen_bonds_accepted": 1, "angle_from_the_leaving_atom": 129}, {"atoms": "Si2–Si3", "group": "SiH₃", "length_ang": 2.353, "bond_order": 0.93, "charge": 0.31, "angle_from_the_leaving_atom": 117}, {"atoms": "Si2–O5", "group": "O(O)", "length_ang": 1.761, "bond_order": 0.54, "charge": -0.57, "hydrogen_bonds_accepted": 1, "angle_from_the_leaving_atom": 73}, {"atoms": "Si2–H12", "group": "H", "length_ang": 1.54, "bond_order": 0.76, "charge": -0.26, "angle_from_the_leaving_atom": 85}], "other_changing_bonds": [{"atoms": "Si4–O5", "length_ang": 2.556, "bond_order": 0.17}, {"atoms": "O5–O6", "length_ang": 1.652, "bond_order": 0.76}, {"atoms": "F7–H21", "length_ang": 1.081, "bond_order": 0.47}, {"atoms": "O10–H21", "length_ang": 1.287, "bond_order": 0.35}]}, "the products' complex"], "barrier_at_25_C_kJ_per_mol": {"ωB97M-V": 109.7, "PBE0-D3(BJ)": 91.9, "r²SCAN-D4": 58.1, "LC-ωPBE-D3(BJ)": 128.8, "CCSD(T)": 107.6, "ωB97M-V in C-PCM": 113.6}}, "net_reaction": {"about": "That bond's reaction with the neutral reagent, between separate molecules in the continuum with no explicit water, each at 1 mol/L but for water, which is pure. The path's own products may differ from these, as by taking up water. Against eight measured equilibria, ωB97M-V's net reactions are 28 kJ/mol (109%) too favourable for the four in which HF replaces a borate's OH, and 6 (47%) off on average for the rest.", "smiles": "OO + O[SiH]([SiH3])[SiH3] >> O + O[SiH]([SiH3])O[SiH3]", "free_energy_at_25_C_kJ_per_mol": {"ωB97M-V": -527.4, "PBE0-D3(BJ)": -500.0, "r²SCAN-D4": -514.3, "LC-ωPBE-D3(BJ)": -516.2, "CCSD(T)": -536.5, "ωB97M-V in C-PCM": -529.4}, "energy_without_thermal_terms_by_ωB97M-V_kJ_per_mol": -545.0}, "other_saddles_or_held_points": {"about": "These are the structures' own B3LYP-D4 energies, with no thermal terms, above the reactants' complex. None is on the paths above.", "list": [{"between": ["the reactants' complex", "an adduct"], "is_a_saddle": true, "energy_kJ_per_mol": 43.0, "changing_bonds_ang": ["Si–F 2.02", "F–H 1.48", "O–H 1.18", "O–H 1.02", "O–H 1.24"]}, {"between": ["the products' complex", "a side reaction's product"], "is_a_saddle": true, "energy_kJ_per_mol": 68.7, "changing_bonds_ang": ["O–Si 1.84", "O–H 1.29", "Si–Si 2.46", "Si–O 2.65", "O–O 1.58", "O–H 1.56", "F–H 1.08", "O–H 1.03"]}]}, "starts_in_the_search": 8454, "series": ["Si(SiH₃)–SiH₃, with H or OH on the centre, in which what changes is the number of OH groups on the centre", "SiH(SiH₃)(OH)–SiH₃ with each etchant"], "structures_ang": {"the separate cluster": ["O -0.884 -1.201 -1.616", "Si -0.354 0.138 -0.758", "Si -1.498 0.364 1.288", "Si 1.972 0.069 -0.392", "H -0.777 -2.074 -1.207", "H -0.682 1.289 -1.640", "H -1.045 1.600 1.982", "H -2.969 0.446 1.080", "H -1.213 -0.800 2.169", "H 2.719 -0.046 -1.674", "H 2.406 1.311 0.303", "H 2.326 -1.096 0.463"], "the reactants' complex": ["O 0.321 0.221 -1.336", "Si -1.161 -0.141 -2.022", "Si -1.068 -2.384 -2.712", "Si -2.927 0.218 -0.507", "O 1.485 -1.402 0.398", "O 0.339 -1.824 1.160", "F 1.786 2.038 2.206", "O 3.107 0.110 1.860", "O -0.414 0.382 2.508", "O 0.608 2.596 -0.206", "H 0.443 1.131 -0.931", "H -1.385 0.728 -3.214", "H 0.065 -2.609 -3.651", "H -2.337 -2.733 -3.405", "H -0.901 -3.287 -1.544", "H -2.889 -0.768 0.604", "H -2.866 1.587 0.073", "H -4.224 0.069 -1.223", "H 1.084 -0.813 -0.309", "H 0.093 -1.010 1.687", "H 0.309 1.043 2.498", "H 2.429 1.182 2.044", "H 2.533 -0.498 1.305", "H 3.902 0.294 1.332", "H -0.575 0.200 3.447", "H 1.174 3.197 -0.715", "H 1.069 2.472 0.652"], "saddle 1": ["O -0.654 1.198 1.219", "Si -0.476 1.087 -0.530", "Si -2.382 2.193 -1.346", "Si 0.316 0.351 -2.754", "O -0.721 -0.674 -0.527", "O -1.526 -1.277 0.684", "F 1.196 -2.231 -0.439", "O 3.010 -0.442 0.689", "O 1.295 0.182 2.511", "O 0.053 -2.048 2.802", "H -1.373 0.641 1.567", "H 0.716 2.004 -0.448", "H -3.404 1.202 -1.789", "H -3.042 3.086 -0.350", "H -2.039 3.027 -2.531", "H 1.578 -0.448 -2.771", "H 0.650 1.631 -3.458", "H -0.641 -0.371 -3.646", "H 0.424 -1.609 -0.490", "H -2.148 -1.840 0.190", "H 2.022 -0.007 1.814", "H 3.162 0.279 0.058", "H 2.497 -1.113 0.193", "H -0.524 -1.938 2.007", "H 0.537 0.682 2.009", "H 0.876 -0.734 2.714", "H 0.597 -2.830 2.622"], "the products' complex": ["O -0.352 -1.284 1.081", "Si 0.194 0.056 1.870", "Si -1.531 1.603 2.248", "Si 2.997 0.832 0.773", "O 1.342 0.816 0.936", "O 1.368 -2.106 -0.937", "F -2.059 -1.227 -2.836", "O -2.628 -1.031 -0.214", "O 0.176 1.857 -1.455", "O 0.191 -0.508 -2.747", "H 1.279 -3.050 -1.138", "H 0.882 -0.418 3.094", "H -1.032 2.709 3.107", "H -1.987 2.173 0.953", "H -2.683 0.952 2.923", "H 3.529 2.072 1.384", "H 3.570 -0.353 1.453", "H 3.312 0.807 -0.672", "H -2.494 -1.140 -1.185", "H 0.771 -1.942 -0.171", "H -1.024 -0.899 -2.811", "H -3.281 -1.703 0.034", "H -1.218 -1.221 0.574", "H -0.730 2.141 -1.256", "H 0.553 1.602 -0.589", "H 0.664 -1.120 -2.115", "H 0.189 0.384 -2.301"], "saddle 2": ["O 0.007 1.510 0.883", "Si -0.514 1.431 -0.754", "Si -2.804 1.624 -1.238", "Si 0.903 0.639 -2.464", "O -0.814 -0.565 -0.327", "O -1.715 -0.828 0.774", "F 0.713 -2.349 -0.399", "O 2.952 -1.293 0.476", "O 1.523 -0.063 2.204", "O -0.247 -1.788 2.899", "H 0.223 2.417 1.150", "H -0.179 2.906 -1.024", "H -3.540 0.344 -1.431", "H -3.511 2.385 -0.167", "H -2.950 2.419 -2.491", "H 2.325 0.702 -2.017", "H 0.762 1.572 -3.617", "H 0.657 -0.738 -2.968", "H -0.016 -1.487 -0.343", "H -2.417 -1.358 0.353", "H 2.158 -0.516 1.530", "H 3.308 -0.694 -0.199", "H 2.186 -1.753 0.045", "H -0.856 -1.592 2.148", "H 0.926 0.574 1.661", "H 0.887 -0.793 2.544", "H 0.034 -2.708 2.772"], "intermediate 1": ["O -0.020 1.554 0.858", "Si -0.526 1.386 -0.785", "Si -2.797 1.646 -1.333", "Si 0.925 0.683 -2.506", "O -0.778 -0.498 -0.364", "O -1.736 -0.753 0.699", "F 0.715 -2.359 -0.398", "O 2.958 -1.181 0.504", "O 1.447 -0.008 2.222", "O -0.345 -1.732 2.859", "H 0.204 2.471 1.079", "H -0.185 2.867 -1.086", "H -3.584 0.393 -1.515", "H -3.510 2.460 -0.305", "H -2.888 2.414 -2.610", "H 2.333 1.019 -2.146", "H 0.581 1.500 -3.706", "H 0.910 -0.746 -2.925", "H 0.068 -1.536 -0.371", "H -2.405 -1.300 0.250", "H 2.108 -0.458 1.580", "H 3.596 -1.804 0.886", "H 2.256 -1.736 0.094", "H -0.930 -1.527 2.090", "H 0.869 0.635 1.656", "H 0.800 -0.739 2.538", "H -0.065 -2.652 2.734"], "saddle 3": ["O -1.138 0.143 0.898", "Si 0.519 0.288 1.365", "Si 1.461 -1.709 2.178", "Si 2.023 2.193 1.095", "O 1.095 0.260 -0.298", "O 0.636 -0.994 -1.270", "F -3.014 -1.141 -2.285", "O -2.178 1.060 -1.219", "O 0.010 1.941 -2.170", "O -1.525 -2.437 -0.980", "H -1.757 0.233 1.638", "H 0.161 0.927 2.720", "H 2.484 -1.401 3.221", "H 0.433 -2.570 2.834", "H 2.130 -2.546 1.141", "H 2.778 2.215 2.384", "H 3.024 2.341 0.004", "H 1.165 3.415 1.074", "H 0.246 1.653 -3.066", "H 1.449 -1.523 -1.199", "H -2.363 -1.764 -1.688", "H -2.537 0.271 -1.722", "H -1.777 0.682 -0.337", "H -1.361 1.437 -1.728", "H 0.543 1.376 -1.557", "H -1.832 -2.460 -0.059", "H -0.677 -1.889 -0.976"]}, "run_times": ["search by a learned potential (OrbMol-v2) plus a model of solvation (27 atoms): 954 s on 32 vCPUs (Intel Xeon).", "convergence of saddles, with the descents to their ends, by B3LYP-D4 in C-PCM water, in PySCF, 8 runs (27 atoms): 52 to 1,610 s each on 8 vCPUs (AMD EPYC, Intel Xeon).", "relaxation of the lowest candidates by B3LYP-D4 in C-PCM water, in PySCF, 4 runs (27 atoms): 55 to 557 s each on 8 vCPUs (AMD EPYC, Intel Xeon).", "vibrations by B3LYP-D4 in C-PCM water, in PySCF, 6 runs (27 atoms): 675 to 1,104 s each on 16 vCPUs (AMD EPYC, Intel Xeon).", "search by a learned potential (OrbMol-v2) plus a model of solvation, 3 runs (12 to 15 atoms): 17 to 381 s each on 16 vCPUs (AMD EPYC).", "relaxation of the lowest candidates by B3LYP-D4 in C-PCM water, in PySCF, 5 runs (3 to 15 atoms): 17 to 138 s each on 4 vCPUs (AMD EPYC).", "vibrations by B3LYP-D4 in C-PCM water, in PySCF, 5 runs (3 to 15 atoms): 7 to 336 s each on 4 vCPUs (AMD EPYC).", "search by a learned potential (OrbMol-v2) plus a model of solvation, 2 runs (3 to 4 atoms): 10 to 60 s each on 4 vCPUs (AMD EPYC).", "def2-TZVPD single points in PySCF, in four functionals in SMD water, and in ωB97M-V also in C-PCM and a vacuum, 11 runs (3 to 27 atoms): 18 to 1,065 s each on 4 vCPUs (AMD EPYC)."]}